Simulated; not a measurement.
{"formula": "Nb3Mo2Ru", "space_group": "P4/mmm", "property": "relaxed structure and formation energy", "method": {"name": "r²SCAN", "program": "dft", "known_error": "On alloys and other crystals with few anions or none in our tests, it missed measured formation enthalpies by 0.05 eV per atom and volumes by 1.5% on average. Its competing phases and elements may have used any of our builds. Put on one zero, their energies agreed within 0.13 meV per atom in nine of ten, but about one magnetic run in fifty ended in another state."}, "notes": ["A learned potential took the relaxation's first steps, and DFT finished it. No distortion of lower symmetry was looked for, except any that an order of spins or orbitals brings, so the crystal may be unstable against one.", "The hull is built from a list of measured and predicted phases of these elements, in the same method. Most of those were relaxed by a learned potential and then loosely by DFT, which in a few left the potential's cell as it was.", "In our tests the cohesive energies of 22 transition metals missed by 0.4 eV per atom on average, and a compound carries its elements' errors in proportion.", "The states at the Fermi level are averaged over about 0.1 eV.", "A label such as Nb1 counts that element's sites, in the structure's order.", "The formation energy is relative to bcc Nb, bcc Mo and hcp Ru."], "values": {"formation_energy_eV_per_atom": -0.214, "energy_above_hull_meV_per_atom": 23, "cohesive_energy_eV_per_atom": 6.36, "band_gap_eV": 0.0, "states_at_fermi_level_per_eV_per_atom": 0.75, "unenhanced_sommerfeld_coefficient_mJ_per_K2_per_mol_of_atoms": 1.76, "density_g_per_cm3": 9.65, "volume_Å3_per_atom": 16.4, "magnetic_order": "none", "dimensions_of_bonding": 3, "is_polar": false, "nearest_neighbours_Å": {"Nb–Mo": 2.75, "Nb–Ru": 2.78}, "neighbours": {"Nb1": "8 Mo at 2.79 Å and 6 Nb at 3.20 Å", "Nb2": "4 Mo at 2.75 Å, 4 Ru at 2.78 Å and 6 Nb (5 at 3.20 and 1 at 3.22 Å)", "Mo": "8 Nb (4 at 2.75 and 4 at 2.79 Å), 1 Ru at 3.18 Å and 5 Mo (4 at 3.20 and 1 at 3.26 Å)", "Ru": "8 Nb at 2.78 Å, 2 Mo at 3.18 Å and 4 Ru at 3.20 Å"}, "lowest_mixture_of_other_formulas": [{"formula": "Nb2MoRu", "space_group": "Fm-3m", "share_of_atoms": 0.5, "formation_energy_eV_per_atom": -0.284, "structure_is_from": "the Materials Project"}, {"formula": "Nb6Mo5Ru", "space_group": "Immm", "share_of_atoms": 0.5, "formation_energy_eV_per_atom": -0.19, "structure_is_from": "Alexandria"}], "energy_above_that_mixture_meV_per_atom": 23}, "structure": {"cell": {"a": 3.199, "c": 9.619}, "sites": [["Nb", "1a", 0, 0, 0], ["Nb", "2g", 0, 0, 0.3327], ["Mo", "2h", 0.5, 0.5, 0.1696], ["Ru", "1d", 0.5, 0.5, 0.5]], "relaxed_in": "r²SCAN", "before_relaxation": {"source": "a guess, made by putting other elements into a known structure and scaling its cell", "space_group": "P4/mmm", "cell": {"a": 3.209, "c": 9.699}, "sites": [["Nb", "1a", 0, 0, 0], ["Nb", "2g", 0, 0, 0.3233], ["Mo", "2h", 0.5, 0.5, 0.1647], ["Ru", "1d", 0.5, 0.5, 0.5]]}}, "notes_on_the_results": {"notes": ["Another structure of this formula, one from Alexandria in space group Cmmm, lies 20 meV per atom below the crystal. That structure has a formation energy of −0.234 eV per atom and 16.3 Å³ per atom, and is listed with 12 atoms in its primitive cell. On its own mesh of k-points, that structure's gap is zero in r²SCAN.", "No lower state came from starting with parallel or opposed spins."]}, "run_times": {"relaxation_and_ground_state": ["The learned potential PET-MAD, first guess at the structure, which DFT may not use (6 atoms): 12 s on 4 vCPUs (AMD EPYC).", "r²SCAN single point, 13 runs: from 5 s (6 atoms, 384 k-points, light settings) to 45 s (12 atoms, 192 k-points, spin-polarised, light settings) on 4 vCPUs (Intel Xeon), summing to 3.8 min.", "r²SCAN relaxation (6 atoms, 384 k-points, 5 steps): 15 s on 4 vCPUs (Intel Xeon).", "r²SCAN single point with band energies (6 atoms, 432 k-points, bands at 207 k-points): 29 s on 4 vCPUs (Intel Xeon).", "Together these used 19 vCPU-minutes."]}}